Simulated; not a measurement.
{"formula": "Ra2MgUO6", "space_group": "Fm-3m", "property": "relaxed structure and formation energy", "method": {"name": "r²SCAN", "program": "dft", "known_error": "On compounds of Pa to Cm in our tests, with or without rVV10, it missed over 50 measured formation enthalpies by 0.07 to 0.08 eV per atom and 147 volumes by 2.2% on average."}, "notes": ["DFT took every step of the relaxation. No distortion of lower symmetry was looked for, except any that an order of spins or orbitals brings, so the crystal may be unstable against one.", "The values with spin–orbit coupling rest on a further run, with no atom moved. All the others leave it out. With Pa to Cm we haven't tested the coupling's effect on the formation energy against measurement, and it can differ much between functionals and between programs.", "The hull is built from a list of measured and predicted phases of these elements, in the same method. Most of those were relaxed by a learned potential and then loosely by DFT, which in a few left the potential's cell as it was.", "In our tests the cohesive energies of Th to Cm missed by up to 1 eV per atom.", "The formation energy is relative to bcc Ra, hcp Mg, α-U and O₂ molecules.", "Our list of phases has no other structure of this formula, so none was compared.", "Nearly all the compounds of Ra from which the hull is built are copies of like elements' compounds, so a missing competing phase is likelier than usual.", "Radium and uranium have no stable isotopes, so this crystal is radioactive.", "Where empty 5f levels set the gap, that in r²SCAN can be far narrower than a hybrid functional's, and we haven't tested it against measurement.", "With spin–orbit coupling a gap in r²SCAN is usually too narrow, so it needn't be nearer the real one than the gap without."], "values": {"formation_energy_eV_per_atom": -3.241, "energy_above_hull_meV_per_atom": 0, "cohesive_energy_eV_per_atom": 5.96, "band_gap_eV": 2.23, "gap_is_direct": false, "least_direct_gap_eV": 2.26, "density_g_per_cm3": 8.75, "volume_Å3_per_atom": 15.37, "magnetic_order": "none", "formation_energy_with_spin_orbit_eV_per_atom": -3.266, "band_gap_with_spin_orbit_eV": 1.92, "least_direct_gap_with_spin_orbit_eV": 1.92, "dimensions_of_bonding": 3, "is_polar": false, "nearest_neighbours_Å": {"U–O": 2.09, "Mg–O": 2.16, "Ra–O": 3.01}, "neighbours": {"Ra": "12 O at 3.01 Å [RaO₁₂ cuboctahedron]", "Mg": "6 O at 2.16 Å [MgO₆ octahedron]", "U": "6 O at 2.09 Å [UO₆ octahedron]", "O": "1 U at 2.09 Å, 1 Mg at 2.16 Å and 4 Ra at 3.01 Å"}, "shortest_distances_of_other_pairs_Å": {"Ra–Mg": 3.68, "Ra–U": 3.68}, "lowest_mixture_of_other_formulas": [{"formula": "Ra2UO5", "space_group": "C2/c", "share_of_atoms": 0.8, "formation_energy_eV_per_atom": -3.276, "structure_is_by_analogy": true}, {"formula": "MgO", "space_group": "Fm-3m", "share_of_atoms": 0.2, "formation_energy_eV_per_atom": -2.973, "structure_is_from": "the Materials Project"}], "energy_above_that_mixture_meV_per_atom": -25}, "structure": {"cell": {"a": 8.504}, "sites": [["Ra", "8c", 0.25, 0.25, 0.25], ["Mg", "4a", 0, 0, 0], ["U", "4b", 0.5, 0.5, 0.5], ["O", "24e", 0.2538, 0, 0]], "relaxed_in": "r²SCAN", "before_relaxation": {"source": "a guess, made by putting other elements into another crystal's structure, with its cell estimated from like compounds, by learned potentials and a fit to DFT's volumes", "space_group": "Fm-3m", "cell": {"a": 8.523}, "sites": [["Ra", "8c", 0.25, 0.25, 0.25], ["Mg", "4a", 0, 0, 0], ["U", "4b", 0.5, 0.5, 0.5], ["O", "24e", 0.2518, 0, 0]]}}, "notes_on_the_results": {"notes": ["Through its 12 O, Ra shares faces with 6 Ra, 4 Mg and 4 U, and corners with 12 Ra. Through its 6 O, Mg shares faces with 8 Ra, and corners with 6 U. Through its 6 O, U shares faces with 8 Ra, and corners with 6 Mg.", "The relaxed crystal is itself among the listed phases, one built by analogy with a form of Ba₂MgUO₆.", "No moments survive from a start with parallel spins.", "The band gap is indirect, from a point near k = (0.64, 0.64, 0) to Γ. The least direct gap lies at a point near k = (0.64, 0.64, 0). Here k is in the reciprocal axes of the conventional cell."]}, "run_times": {"relaxation_and_ground_state": ["r²SCAN single point, 3 runs (10 atoms): from 4 s (4×4×4 k-mesh) to 13 s (4×4×4 k-mesh, spin-polarised) on 4 vCPUs, summing to 22 s.", "r²SCAN relaxation (10 atoms, 4×4×4 k-mesh, 5 steps): 16 s on 4 vCPUs (AMD EPYC).", "r²SCAN single point with band energies, 3 runs (10 atoms, 4×4×4 k-mesh): from 5 s (bands at 11 k-points) to 7 s (bands at 20 k-points) on 4 vCPUs (AMD EPYC), summing to 19 s.", "r²SCAN+SOC single point with band energies (10 atoms, 4×4×4 k-mesh, bands at 10 k-points): 47 s on 4 vCPUs (Intel Xeon).", "r²SCAN+SOC single point with band energies (10 atoms, 4×4×4 k-mesh, with a search for the band edges over many further k-points): 30 s on 16 vCPUs (AMD EPYC).", "Together these used 15 vCPU-minutes."]}}